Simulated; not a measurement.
{"formula": "KNa2Tl3F6", "space_group": "C2/m", "property": "refractive index and optical absorption", "method": {"name": "r²SCAN by independent particles, moved to HSE06's gap, without excitons, local fields, phonons or spin–orbit coupling", "program": "dft", "known_error": "In our tests on 54 crystals with direct gaps over 1.2 eV, it missed the refractive index measured below the gap by 3% on average, while Abbe numbers were about a quarter too high, and absorption near the edge was often only half the measured."}, "notes": ["If p, d or f levels of Tl form a band edge, spin–orbit coupling mixes them, which can brighten a weak or forbidden transition, though not one that parity forbids, and can shrink the spread between polarisations.", "The onsets share the error of HSE06's gap. In our tests on ten halides of Tl or Pb, HSE06 without spin–orbit coupling missed the measured gap by 0.3 eV on average, either way.", "In our tests on five halides of Tl or Pb, HSE06's gap with the coupling was 0.4 to 1.0 eV narrower than the measured one.", "Coordinates of k are in the reciprocal axes of the conventional cell.", "The remaining notes are on the crystal's structure and ground state.", "Without spin–orbit coupling, the gap in r²SCAN of a halide of Tl or Pb is typically about 10% too narrow.", "With spin–orbit coupling a gap in r²SCAN is usually too narrow, so it needn't be nearer the real one than the gap without."], "caution": "Some of these results are doubtful; see the notes after them.", "structure": {"cell": {"a": 16.516, "b": 3.59, "c": 7.502, "beta": 105.69}, "sites": [["K", "2a", 0, 0, 0], ["Na", "4i", 0.3285, 0, 0.6602], ["Tl", "2c", 0, 0, 0.5], ["Tl", "4i", 0.3293, 0, 0.1879], ["F", "4i", 0.1773, 0, 0.1342], ["F", "4i", 0.1831, 0, 0.5653], ["F", "4i", 0.4698, 0, 0.7407]], "relaxed_in": "r²SCAN", "starting_structure": "a calculated one from the Alexandria database"}, "values": {"refractive_index_at_long_wavelengths": 1.84, "electronic_permittivity": 3.37, "refractive_index_at_589_nm": 1.9, "refractive_index_at_589_nm_by_polarisation": {"at 32° from c": 1.78, "at 48° from a": 1.96, "along b": 1.96}, "birefringence_at_long_wavelengths": 0.133, "birefringence_at_589_nm": 0.18, "abbe_number": 16, "onset_of_direct_absorption_at_1_per_μm_eV": 3.87, "onset_above_band_gap_eV": 0.19, "onset_of_direct_absorption_at_10_per_μm_eV": 4.08, "direct_absorption_at_589_nm_per_μm": 0, "efficiency_of_an_ideal_solar_cell_0.5_μm_thick_by_direct_absorption_percent": 0.1}, "ground_state": {"method": "r²SCAN", "program": "dft", "energy_above_hull_meV_per_atom": 55, "magnetic_order": "none"}, "notes_on_the_results": {"notes": ["Every transition is moved up by 0.59 eV, which makes the least direct gap 3.87 eV, as in HSE06. The band gap in HSE06 is 3.68 eV, and without phonons nothing is absorbed between the two.", "The transition across r²SCAN's least direct gap, at a point near k = (0.72, 0.48, −0.24), is weak: its Kane energy 2|p|²/m is 0.33 eV, as a mean over polarisations. The first transition at that point whose mean Kane energy is 1 eV or more lies 0.28 eV higher.", "Some polarisation reaches 1 per μm at 3.87 eV, and at 5.29 eV all of them do, a spread of 1.42 eV. The first polarisation lies at 48° from a and the last at 33° from c, 90° apart.", "Up to 11 eV, the mean ε₂, smoothed by 0.1 eV, has peaks of 4.0 at 4.8 eV, 3.0 at 7.0 eV and 4.2 at 8.2 eV.", "Spin–orbit coupling, which is left out, narrows the least direct gap by 0.16 eV, and may move the onsets by as much."]}, "run_times": {"this_property": ["HSE06 single point with band energies (12 atoms, 36 k-points, bands at 7 k-points): 27 s on 16 vCPUs (Intel Xeon).", "r²SCAN single point with independent-particle optics (12 atoms, 96 k-points, 97 bands, k·p interpolation between the k-points): 88 s on 4 vCPUs (Intel Xeon).", "r²SCAN single point with independent-particle optics (12 atoms, 96 k-points, 1 k-point for the optics, 22 empty bands): 30 s on 4 vCPUs (Intel Xeon).", "Together these used 15 vCPU-minutes."]}}